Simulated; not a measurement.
{"film": "amorphous In–Ga–Zn oxide (In:Ga:Zn = 3:1:2)", "defect": "one added H", "method": "Plane-wave PAW DFT in VASP 6.6.1, with the potentials In_d, Ga_d_GW, Zn, O and H, at 450 eV, in a periodic amorphous cell of about 72 metal atoms, made self-consistent at the one k-point (¼, ¼, ¼). Each run begins with a rough one in PBEsol, which in a charged cell gives a BRMIX warning, as it starts from neutral atoms. Every run is a single point at a structure that r²SCAN relaxed in our DFT code, in a cell that a learned potential had quenched. A defect's structure is a minimum from a search about one site. It needn't be the lowest there, nor its charge the stable one. The cell has one defect for about 100 O, and a uniform background cancels any charge. Its O are matched to the perfect film's by the least movement, which also names any vacant site, and a distance from the defect is from the nearest of that site and its H. r²SCAN and LAK are meta-GGAs, and HSE06 is a screened hybrid. A hyperfine coupling, as ESR or ENDOR sees it, is between the cell's one unpaired electron and a nucleus, with the atoms at rest, scalar relativity and no spin–orbit coupling. It has an isotropic (Fermi contact) part and a dipolar one, and its principal values include both. The core's polarisation is included for O, and left out for the metals. The nuclear g-factors are 5.586 for ¹H, −0.758 for ¹⁷O, 1.231 for ¹¹⁵In, 1.344 for ⁶⁹Ga and 0.350 for ⁶⁷Zn, from PySCF's table. An atom's spin is that within its own sphere, so the atoms' spins add up to less than one, and H's small sphere holds only about 37% of a neutral H atom's. The spread is the share of the atoms over which the spin lies, by the participation ratio of their spins' sizes. The pattern's standard deviation is that in field of all the ESR lines together, resolved splittings included, from the couplings of all the cell's In, Ga and H, taken as those isotopes, over all directions, at a g of 2 and in a much greater field. It isn't one line's width, and where one nucleus gives most of it, ESR may see separate lines. In, Ga and Zn count as bonded to O within 2.65, 2.35 and 2.5 Å, and to H within 2.45, 2.2 and 2.25, and H to O within 1.3.", "film's_making": "The film is modelled by 7 cubic, periodic and stoichiometric cells of 168 atoms, with no surface and no hydrogen of their own. A learned potential cooled each from a melt, at 10 K/ps from 1,900 to 700 K, at no pressure. 1 more of this film's cells was dropped for beginning to crystallise. r²SCAN relaxed the cells to zero pressure, though a cube keeps a shear stress of about 1 GPa, and aged them: it put a vacancy (neutral, and +2) or a proton at each O, or a hydride beside each metal atom, relaxed, undid that and relaxed again, and kept any form that was over 0.04 eV lower with no O–O or metal–metal bond. A wider search can still find lower ones. A sputtered or ALD film isn't made so, and its structure may differ.", "known_errors": "Such a form is almost never the stable one, and many sites have none. Of about 2,100, 99% lay over the mean of the two neighbouring charges in HSE06, and a neutral H atom by 1.7 to 3.2 eV. In eight small radicals in r²SCAN, each element's largest principal values were on average within 3% of those of PySCF with all electrons. In another, whose spin lies in a p orbital of O, r²SCAN's isotropic part there was 50% too large, and HSE06's 4%. At a Zn with spin in its d shell, the core's term that is left out can exceed the isotropic coupling. In six defects' cells in r²SCAN, four k-points moved the largest isotropic coupling by at most 3%, though in three the gap closed, so a larger cell, which wasn't tried, might not hold the electron so. LAK's and HSE06's values are at r²SCAN's structure, and would differ at their own. No second code has repeated a film.", "lab_check": "Against the largest principal values at ten nuclei, of interstitial Zn in ZnSe, H in CaF₂, muonium in MgO and the radicals ZnH, GaO and InO, HSE06's median miss was 5%, with eight within 30%, which passes our bars of 15% and three quarters. r²SCAN's was 5%, and LAK's 6%. But the only Ga and In among them, in GaO and InO, were 46 and 68% too small in HSE06, 30 and 44% in r²SCAN, and 10 and 12% in LAK. We found no measured coupling of a vacancy, or in a film.", "series": "Hyperfine couplings: added H atoms in amorphous In–Ga–Zn oxide (In:Ga:Zn = 3:1:2)", "cell": {"name": "cell 6, site 90", "atoms_with_no_defect": "In36 Ga12 Zn24 O96", "side_Å": 12.86, "film's_density_g/cm³": 6.19}, "charge": "0", "hydrogen_is": "H on metal", "about_this_form": ["This form is a minimum in r²SCAN, but not in HSE06. Relaxing it in HSE06 in our DFT code led to another structure, with a move of 1.9 Å and a formation energy about 2.1 eV lower, whose highest electron lies in the conduction band. All values here, HSE06's included, are at r²SCAN's structure."], "electrons": "one fewer than O²⁻, OH⁻, H⁻ and H₂ need, as with a neutral H atom or a hole on O", "spin's_spread": {"r²SCAN": 0.064, "LAK": 0.067, "HSE06": 0.045}, "atom_with_the_most_spin_in_its_sphere": {"r²SCAN": "H 168", "LAK": "H 168", "HSE06": "H 168"}, "nuclei,_which_are_any_H_and_the_atoms_with_the_most_spin_or_contact_density": [{"nucleus": "¹H of atom 168", "neighbours_(and_how_many_O_each_metal_has)": "Zn at 1.92 Å (5 O), In at 1.97 Å (4 O); nearest O at 2.37 and 2.57 Å", "spin_in_s,_p_and_d": {"r²SCAN": "0.171 0.001 0.000", "LAK": "0.164 0.001 0.000", "HSE06": "0.219 0.001 0.000"}, "isotropic_coupling_MHz": {"HSE06": 829}, "principal_values_MHz": {"HSE06": [826, 828, 834]}}, {"nucleus": "¹⁷O of atom 127", "neighbours_(and_how_many_O_each_metal_has)": "Zn at 2.02 Å (5 O), Zn at 2.06 Å (5 O), In at 2.11 Å (4 O), In at 2.16 Å (6 O)", "from_the_defect_Å": 2.62, "in_the_perfect_film": "Zn at 2.04 Å (5 O), Zn at 2.07 Å (6 O), In at 2.12 Å (5 O), In at 2.15 Å (6 O)", "moved_from_there_Å": 0.1, "spin_in_s,_p_and_d": {"r²SCAN": "0.002 0.110 0.000", "LAK": "0.003 0.114 0.000", "HSE06": "0.003 0.123 0.000"}, "isotropic_coupling_MHz": {"HSE06": -14.8}, "principal_values_MHz": {"HSE06": [8.7, 9.4, -62.6]}}, {"nucleus": "¹⁷O of atom 103", "neighbours_(and_how_many_O_each_metal_has)": "Ga at 1.85 Å (4 O), Zn at 1.90 Å (4 O), Zn at 2.00 Å (4 O)", "from_the_defect_Å": 2.37, "in_the_perfect_film": "Ga at 1.85 Å (4 O), Zn at 1.93 Å (4 O), Zn at 1.98 Å (4 O), Zn at 2.11 Å (6 O)", "moved_from_there_Å": 0.34, "spin_in_s,_p_and_d": {"r²SCAN": "0.003 0.098 0.000", "LAK": "0.003 0.106 0.000", "HSE06": "0.003 0.091 0.000"}, "isotropic_coupling_MHz": {"HSE06": -18.1}, "principal_values_MHz": {"HSE06": [-0.6, -0.6, -53.0]}}, {"nucleus": "⁶⁷Zn of atom 57", "neighbours": "O at 2.02, 2.06, 2.09, 2.17 and 2.19 Å; H at 1.92 Å; nearest metal Ga at 2.84 Å", "from_the_defect_Å": 1.92, "in_the_perfect_film": "O at 2.07, 2.08, 2.14, 2.15, 2.17 and 2.43 Å; nearest metal Ga at 2.82 Å", "moved_from_there_Å": 0.1, "spin_in_s,_p_and_d": {"r²SCAN": "-0.008 -0.005 0.055", "LAK": "-0.008 -0.006 0.058", "HSE06": "-0.009 -0.005 0.047"}, "isotropic_coupling_MHz": {"HSE06": -39.2}, "principal_values_MHz": {"HSE06": [-28.5, -40.6, -48.5]}}, {"nucleus": "¹¹⁵In of atom 26", "neighbours": "O at 2.08, 2.08, 2.11 and 2.14 Å; H at 1.97 Å; nearest metal In at 3.00 Å", "from_the_defect_Å": 1.97, "in_the_perfect_film": "O at 2.09, 2.10, 2.12, 2.19 and 2.26 Å; nearest metal Zn at 3.06 Å", "moved_from_there_Å": 0.21, "spin_in_s,_p_and_d": {"r²SCAN": "-0.008 0.003 0.023", "LAK": "-0.007 0.002 0.021", "HSE06": "-0.011 0.004 0.027"}, "isotropic_coupling_MHz": {"HSE06": -330}, "principal_values_MHz": {"HSE06": [-276, -348, -365]}}, {"nucleus": "⁶⁹Ga of atom 47", "neighbours": "O at 1.80, 1.82, 1.85 and 1.89 Å; nearest metal Zn at 2.84 Å", "from_the_defect_Å": 2.59, "in_the_perfect_film": "O at 1.80, 1.83, 1.85 and 1.91 Å; nearest metal Zn at 2.82 Å", "moved_from_there_Å": 0.02, "spin_in_s,_p_and_d": {"r²SCAN": "-0.002 -0.003 0.000", "LAK": "-0.002 -0.003 0.000", "HSE06": "-0.001 -0.003 -0.001"}, "isotropic_coupling_MHz": {"HSE06": -24.9}, "principal_values_MHz": {"HSE06": [-23.8, -24.9, -25.9]}}, {"nucleus": "¹¹⁵In of atom 6", "neighbours": "O at 2.12, 2.16, 2.17, 2.22, 2.24 and 2.27 Å; nearest metal Zn at 3.23 Å", "from_the_defect_Å": 4.0, "in_the_perfect_film": "O at 2.14, 2.15, 2.16, 2.20, 2.25 and 2.29 Å; nearest metal In at 3.25 Å", "moved_from_there_Å": 0.03, "spin_in_s,_p_and_d": {"r²SCAN": "-0.002 -0.001 0.000", "LAK": "-0.002 -0.001 0.000", "HSE06": "-0.002 -0.001 0.001"}, "isotropic_coupling_MHz": {"HSE06": -40.1}, "principal_values_MHz": {"HSE06": [-39.5, -40.1, -40.8]}}], "ESR_pattern's_standard_deviation_mT": {"whole": {"r²SCAN": 28.2, "LAK": 25.0, "HSE06": 37.7}, "without_the_nucleus_that_adds_most": {"r²SCAN": 13.9, "LAK": 13.5, "HSE06": 16.1}}, "run_times": ["r²SCAN single point with spin, and hyperfine couplings, in VASP (169 atoms): 1,517 s on 16 vCPUs (Intel Xeon).", "LAK single point with spin, and hyperfine couplings, in VASP (169 atoms): 2,101 s on 16 vCPUs (AMD EPYC).", "HSE06 single point with spin, and hyperfine couplings, in VASP (169 atoms): 3,774 s on 32 vCPUs (Intel Xeon)."]}